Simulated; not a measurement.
{"material": "amorphous Ho₀.₉Hf₀.₁O₁.₅₅ on GaN", "family": "amorphous insulators on GaN and silicon carbide", "design": {"channel": "GaN", "host": "Ho", "guest": "Hf", "share": 0.1, "nitrogen": 0}, "what": "one cell of amorphous Ho₀.₉Hf₀.₁O₁.₅₅", "formula": "Hf4Ho34O59", "method": "Quenched from the melt with the learned potential PET-MAD, which also gave the vibrations, and relaxed with its cell in r²SCAN (our DFT code). The gap with vibrations is from one snapshot, so its difference from the gap at rest is noisy. A gap is at Γ. It passes over one filled level for every 20 anions, and up to as many empty ones that are spread over fewer than ten atoms. The optical permittivity is from r²SCAN in VASP.", "check_against_measurements": {"summary": "Barriers for holes were compared with 18 photoemission values from three groups, mostly of simple oxides on GaN. A change of insulator within one group's values was 0.63 eV off, against 1.03 eV for predicting no change, but among the metal oxides alone it was hardly better than predicting no change. Barriers for electrons failed the same check (1.6 eV off, no better than no change), and oxynitrides, the interface's own dipole and the other properties are unchecked.", "properties": {"barrier for holes": {"bar": "missed, with an error in a change of 0.63 eV, where 0.5 was allowed and predicting no change gives 1.03", "least_change_taken_as_resolved": "0.65 eV"}}, "failed": {"barrier for electrons": "an error in a change of 1.63 eV, against a bar of 0.50 and 1.60 for predicting no change"}}, "known_limit": "Against 12 measured cases on GaN and SiC, ten of this method's conduction edges were within about 0.8 eV, as often high as low. MgO's was about 3 eV too low, and that of an oxide of Al and Ti 1.5 eV too high. So a change in the barrier for electrons between insulators was no better than predicting none. Where our DFT code holds a lanthanide's 4f shell in the core, it uses pslibrary's PAW files with an added f projector. That projector was set by agreement with VASP, so a repeat in VASP isn't wholly independent.", "caveats": ["The learned potential treated Ho as Y. DFT has Ho with its 4f shell in the core, so the edges leave out any 4f levels.", "By our own rule, a cell is partly crystallised if its cations' strongest Bragg peak is over half a perfect crystal's. Glassy ones have 0.15 to 0.4 of it, and some lie between.", "The hybrid's gaps of these glasses can miss those of real films by about 2 eV either way. Silica's is 9.9 eV against a measured 8.9 (Afanas'ev and Stesmans, 2000), and MgO's barriers on GaN are 2.3 eV for holes and 0.1 for electrons, against a measured 1.2 and 2.8 (Supardan and colleagues, 2019)."], "quench_ps": 13.8, "partly_crystallised": true, "density_g_cm3": 8.42, "optical_permittivity_zz": 3.827, "gap_ev": {"r2scan": 3.878, "hse06": 4.889, "dielectric_dependent_pbe0": 5.727, "dielectric_dependent_pbe0_with_vibrations": 5.473}, "cations": {"Hf": {"anions_around": 6.25, "median_bond_angstrom": 2.114}, "Ho": {"anions_around": 6.088, "median_bond_angstrom": 2.266}}, "largest_force_left_ev_angstrom": 0.192, "structure_from_learned_potential": {"lattice_angstrom": [[11.471, 0.0, 0.0], [0.0, 11.471, 0.0], [0.0, 0.0, 11.471]], "sites_fractional": [["O", 0.0877, 0.5501, 0.5815], ["O", 0.869, 0.388, 0.0461], ["O", 0.0117, 0.8781, 0.9778], ["O", 0.0762, 0.2922, 0.2847], ["Ho", 0.2609, 0.5712, 0.4867], ["Ho", 0.1449, 0.6565, 0.7471], ["O", 0.3575, 0.043, 0.9589], ["Ho", 0.4093, 0.8413, 0.7269], ["Ho", 0.2106, 0.4407, 0.2143], ["O", 0.9893, 0.8372, 0.4756], ["O", 0.7635, 0.6034, 0.81], ["Ho", 0.8719, 0.7452, 0.9091], ["O", 0.7452, 0.8509, 0.5324], ["O", 0.8678, 0.5214, 0.3097], ["O", 0.5315, 0.7039, 0.775], ["Hf", 0.4538, 0.5563, 0.6931], ["Ho", 0.889, 0.5078, 0.6938], ["O", 0.3502, 0.518, 0.3255], ["Ho", 0.5357, 0.9696, 0.0308], ["Ho", 0.9721, 0.6373, 0.4412], ["O", 0.0252, 0.6269, 0.929], ["O", 0.7939, 0.3694, 0.6094], ["Ho", 0.9165, 0.8869, 0.646], ["O", 0.0061, 0.3676, 0.7768], ["Ho", 0.5702, 0.7399, 0.4176], ["Ho", 0.3853, 0.7049, 0.169], ["Ho", 0.1818, 0.9826, 0.8703], ["O", 0.4858, 0.094, 0.4329], ["Hf", 0.1164, 0.1222, 0.2609], ["O", 0.4905, 0.7869, 0.0299], ["O", 0.3484, 0.2901, 0.8733], ["Ho", 0.1473, 0.7432, 0.0213], ["O", 0.7608, 0.6648, 0.0546], ["Hf", 0.7227, 0.0184, 0.8389], ["Ho", 0.5074, 0.4363, 0.2324], ["Ho", 0.5938, 0.6375, 0.9485], ["Ho", 0.6423, 0.1776, 0.2935], ["O", 0.2428, 0.5905, 0.0925], ["Ho", 0.0217, 0.4406, 0.9512], ["O", 0.1925, 0.0041, 0.3916], ["O", 0.2257, 0.5054, 0.8265], ["Ho", 0.6101, 0.0123, 0.5675], ["Ho", 0.4415, 0.2633, 0.5232], ["Ho", 0.4442, 0.1357, 0.8023], ["Ho", 0.6923, 0.7173, 0.667], ["O", 0.6974, 0.802, 0.2873], ["O", 0.1454, 0.6536, 0.3606], ["O", 0.6345, 0.5796, 0.3088], ["O", 0.7902, 0.2983, 0.3749], ["O", 0.5479, 0.1824, 0.6489], ["O", 0.512, 0.8471, 0.567], ["O", 0.0565, 0.9884, 0.7231], ["O", 0.4882, 0.5571, 0.0834], ["O", 0.5718, 0.5839, 0.566], ["O", 0.2817, 0.1345, 0.22], ["Ho", 0.9748, 0.1706, 0.7692], ["Ho", 0.3517, 0.4622, 0.9702], ["O", 0.5595, 0.9675, 0.776], ["O", 0.5358, 0.0414, 0.1983], ["Ho", 0.7287, 0.259, 0.0137], ["O", 0.2751, 0.2146, 0.6019], ["O", 0.3048, 0.9997, 0.7167], ["O", 0.2312, 0.8345, 0.167], ["O", 0.9649, 0.7192, 0.7211], ["Ho", 0.9131, 0.0236, 0.0718], ["O", 0.8532, 0.1312, 0.9121], ["O", 0.1459, 0.1743, 0.8469], ["O", 0.8012, 0.0709, 0.6814], ["O", 0.8104, 0.1659, 0.1616], ["O", 0.1548, 0.3667, 0.0469], ["O", 0.7406, 0.9381, 0.9963], ["O", 0.3586, 0.3535, 0.1359], ["O", 0.606, 0.1352, 0.922], ["O", 0.0157, 0.1722, 0.5756], ["O", 0.3594, 0.4358, 0.6036], ["O", 0.9249, 0.7483, 0.2688], ["Ho", 0.8326, 0.9069, 0.3669], ["Ho", 0.1752, 0.0619, 0.5799], ["O", 0.559, 0.3402, 0.3954], ["O", 0.7407, 0.0679, 0.4267], ["O", 0.8131, 0.6041, 0.5463], ["Ho", 0.896, 0.3399, 0.2298], ["O", 0.9841, 0.9933, 0.2628], ["Ho", 0.7113, 0.4597, 0.4543], ["Ho", 0.1085, 0.8397, 0.3133], ["Ho", 0.8376, 0.2037, 0.5306], ["Hf", 0.7773, 0.6585, 0.2241], ["O", 0.7784, 0.8553, 0.7807], ["O", 0.3219, 0.6735, 0.6436], ["O", 0.4978, 0.4926, 0.8467], ["O", 0.2343, 0.7926, 0.8574], ["Ho", 0.2625, 0.2022, 0.0344], ["O", 0.4245, 0.804, 0.3261], ["O", 0.6261, 0.3134, 0.1554], ["Ho", 0.214, 0.3346, 0.7379], ["Ho", 0.3863, 0.9968, 0.3073], ["O", 0.0901, 0.111, 0.0883]]}, "structure_after_r2scan": {"lattice_angstrom": [[10.778, 0.203, 0.003], [0.203, 11.494, -0.461], [0.003, -0.461, 11.588]], "sites_fractional": [["O", 0.1021, 0.5252, 0.6254], ["O", 0.7859, 0.4364, 0.0865], ["O", 0.0297, 0.909, 0.9782], ["O", 0.0531, 0.1593, 0.4211], ["Ho", 0.2535, 0.5468, 0.4998], ["Ho", 0.1567, 0.6667, 0.765], ["O", 0.322, 0.053, 0.9522], ["Ho", 0.413, 0.8371, 0.7207], ["Ho", 0.1914, 0.5077, 0.2075], ["O", 0.0049, 0.8357, 0.4504], ["O", 0.8063, 0.6172, 0.7984], ["Ho", 0.8842, 0.7935, 0.8946], ["O", 0.7644, 0.8082, 0.4832], ["O", 0.8527, 0.5027, 0.3162], ["O", 0.5441, 0.6936, 0.7729], ["Hf", 0.4562, 0.5487, 0.7048], ["Ho", 0.91, 0.4745, 0.6803], ["O", 0.3084, 0.4487, 0.3465], ["Ho", 0.5132, 0.977, 0.0073], ["Ho", 0.9431, 0.6488, 0.42], ["O", 0.0504, 0.6621, 0.933], ["O", 0.7908, 0.3481, 0.6004], ["Ho", 0.9259, 0.9058, 0.6196], ["O", 0.9909, 0.3959, 0.8341], ["Ho", 0.561, 0.7133, 0.4225], ["Ho", 0.4488, 0.7202, 0.1618], ["Ho", 0.1526, 0.9721, 0.8346], ["O", 0.5063, 0.0898, 0.4319], ["Hf", 0.1147, 0.0814, 0.2774], ["O", 0.5177, 0.7866, 0.0104], ["O", 0.3, 0.2952, 0.8797], ["Ho", 0.1788, 0.7858, 0.0295], ["O", 0.7939, 0.6617, 0.0342], ["Hf", 0.7017, 0.0405, 0.8124], ["Ho", 0.4766, 0.4127, 0.2498], ["Ho", 0.6244, 0.6312, 0.9326], ["Ho", 0.6512, 0.1661, 0.2837], ["O", 0.2759, 0.6227, 0.0939], ["Ho", 0.9408, 0.5156, 0.9812], ["O", 0.2286, 0.9905, 0.4032], ["O", 0.2918, 0.5299, 0.8138], ["Ho", 0.6369, 0.997, 0.5422], ["Ho", 0.4802, 0.2519, 0.5477], ["Ho", 0.4089, 0.132, 0.7968], ["Ho", 0.7043, 0.708, 0.6545], ["O", 0.643, 0.7539, 0.2541], ["O", 0.1377, 0.6297, 0.3677], ["O", 0.6102, 0.5451, 0.3146], ["O", 0.8091, 0.2806, 0.3624], ["O", 0.568, 0.1387, 0.6699], ["O", 0.5409, 0.838, 0.5751], ["O", 0.047, 0.0413, 0.6871], ["O", 0.5321, 0.55, 0.084], ["O", 0.5731, 0.5725, 0.5628], ["O", 0.2811, 0.1203, 0.2133], ["Ho", 0.9605, 0.2055, 0.7807], ["Ho", 0.3744, 0.4655, 0.9683], ["O", 0.5359, 0.9563, 0.8108], ["O", 0.5596, 0.0126, 0.1889], ["Ho", 0.6756, 0.2797, 0.0148], ["O", 0.3142, 0.2131, 0.6402], ["O", 0.2942, 0.9927, 0.6992], ["O", 0.2871, 0.8619, 0.176], ["O", 0.0243, 0.812, 0.7451], ["Ho", 0.9197, 0.0736, 0.0284], ["O", 0.8105, 0.1717, 0.8938], ["O", 0.0706, 0.1408, 0.9186], ["O", 0.8057, 0.0735, 0.6554], ["O", 0.7896, 0.1876, 0.1351], ["O", 0.0408, 0.4352, 0.116], ["O", 0.7647, 0.9579, 0.9562], ["O", 0.3138, 0.3759, 0.1156], ["O", 0.5714, 0.1448, 0.9205], ["O", 0.0544, 0.2677, 0.6318], ["O", 0.3686, 0.4237, 0.6025], ["O", 0.8924, 0.7049, 0.2521], ["Ho", 0.8422, 0.8798, 0.322], ["Ho", 0.1805, 0.0983, 0.5681], ["O", 0.5613, 0.3219, 0.3967], ["O", 0.7692, 0.0477, 0.4075], ["O", 0.8316, 0.5834, 0.552], ["Ho", 0.9034, 0.3339, 0.2079], ["O", 0.0237, 0.9355, 0.2417], ["Ho", 0.7159, 0.4434, 0.4487], ["Ho", 0.1788, 0.8169, 0.3388], ["Ho", 0.8769, 0.1941, 0.5069], ["Hf", 0.7485, 0.6043, 0.1989], ["O", 0.7755, 0.8695, 0.7407], ["O", 0.3233, 0.6716, 0.6386], ["O", 0.5359, 0.4722, 0.842], ["O", 0.2606, 0.805, 0.8628], ["Ho", 0.2275, 0.2084, 0.0446], ["O", 0.3854, 0.7628, 0.3527], ["O", 0.5568, 0.2683, 0.155], ["Ho", 0.2105, 0.3659, 0.7217], ["Ho", 0.4001, 0.996, 0.2937], ["O", 0.0444, 0.1821, 0.1565]]}, "run_times": ["r²SCAN and HSE06 on the channel's crystal in our DFT code (4 atoms): 11 s on 16 vCPUs (Intel Xeon).", "melt, quench and vibrations of the glass with PET-MAD, 6 runs (97 atoms): 1,953 to 2,037 s each on 4 vCPUs (AMD EPYC).", "r²SCAN relaxation of the glass in our DFT code, 6 runs (97 atoms): 180 to 1,011 s each on 16 vCPUs (Intel Xeon).", "levels of the glass in our DFT code, once with HSE06 and twice with dielectric-dependent PBE0, 6 runs (97 atoms): 402 to 570 s each on 16 vCPUs (Intel Xeon).", "melt and quench of the insulator on the channel with PET-MAD, 10 runs (279 atoms): 588 to 1,548 s each on 16 vCPUs (AMD EPYC, Intel Xeon).", "r²SCAN relaxation of the stack in our DFT code, 10 runs (369 atoms): 468 to 1,016 s each on 16 vCPUs (Intel Xeon)."]}